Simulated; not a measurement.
{"formula": "Ag2HgSnTe3S", "space_group": "Cm", "property": "point defect", "of": {"defect": "Hg vacancy"}, "method": {"name": "DD-RSH-CAM supercell at one k-point, with the atoms held where r²SCAN+rVV10 left them after a search in PBEsol, and corrected for its size", "program": "VASP 6.6.1, with our DFT code for the band gap and the permittivities, and pydefect 0.10.1 for the correction"}, "notes": ["Those differ slightly, which adds to the error of any difference between the runs, and can by itself fail a check.", "Only the nearest neighbours are listed, so longer bonds may be left out.", "The remaining notes are on the crystal's structure and ground state.", "The ground state's two gaps alone don't show whether spin–orbit coupling has inverted the bands.", "r²SCAN+rVV10 puts Cu's and Ag's filled d levels too high, so such a compound's gap is typically 0.6 to 1.1 eV too narrow, and can close."], "caution": "Some of these results are doubtful; see the notes after them.", "structure": {"cell": {"a": 8.739, "b": 8.94, "c": 7.628, "beta": 124.69}, "sites": [["Ag", "4b", 0, 0.219, 0], ["Hg", "2a", 0.5279, 0, 0.4713], ["Sn", "2a", 0.0243, 0, 0.4622], ["Te", "2a", 0.6351, 0, 0.1879], ["Te", "4b", 0.1214, 0.2446, 0.7298], ["S", "2a", 0.1451, 0, 0.2423]], "relaxed_in": "r²SCAN+rVV10", "starting_structure": "a calculated one from the Open Quantum Materials Database"}, "values": {"host_band_gap_eV": 0.64, "stable_charges": [0, -2], "further_charges_may_be_stable": true, "transition_levels": [{"charges": "0/-2", "above_valence_band_eV": null, "below_conduction_band_eV": null}]}, "ground_state": {"method": "r²SCAN+rVV10", "program": "our DFT code", "energy_above_hull_meV_per_atom": 46, "magnetic_order": "none"}, "notes_on_the_results": {"notes": ["Charges from +2 to −2 were calculated, in a supercell of 48 atoms whose images lie 11.8 Å apart. There, at one mean-value k-point, away from Γ, VASP relaxed 22 defect structures with PBEsol, and then, with r²SCAN+rVV10, the best at each charge that the defect held. A relaxation stops, often at its first step in the second functional, once it is predicted to gain under 4 meV more in the first or 8 meV in the second, and that gain is counted. One that runs out of steps may have up to 50 meV left. The size correction (after Kumagai and Oba) uses a static permittivity of 12.9 to 16.4 by axis, from our DFT code's perturbation theory with r²SCAN. That functional gives this crystal a direct gap of only 0.28 eV, so the permittivity is a rough one, from a coarse k-mesh that avoids the points of high symmetry.", "VASP then ran DD-RSH-CAM on three of the defect's structures and on the perfect cell, with the atoms held. Those are the states that were stable in r²SCAN or might become so, and the hybrid hasn't tested any other charge. The valence-band top is the perfect cell's highest level, moved by r²SCAN's step from its k-point to the true top, and the gap of 0.6 eV is DD-RSH-CAM's by our DFT code. These values leave out spin–orbit coupling, which narrows the ground state's gap by 0.10 eV. DD-RSH-CAM's share of exact exchange falls from 100% at short range to 8% at long range, which is the inverse of the crystal's electronic permittivity, and is half way between at 0.4 Å.", "A hybrid can put a charge's structures and spins in another order than r²SCAN+rVV10 does, and tends to favour bonds between anions. So any other one that r²SCAN+rVV10 had relaxed was to be repeated too, if by r²SCAN+rVV10's differences of energy it would come within 0.2 eV of being stable in DD-RSH-CAM, or within 0.8 eV where it has more such bonds than r²SCAN+rVV10's choice. That added one run, at a charge of 0, but that changes none of the stable states.", "As the Fermi level rises through the gap, the defect's charge goes from 0 to −2. No positive state was found to be stable in the gap.", "At a charge of −2, its nearest S (at first 2.75 Å away) moves about 0.05 Å inwards, and its 3 nearest Te (at first 2.81 Å away) move about 0.35 Å inwards. At a charge of 0, one Te atom nearby moves 1.3 Å towards the site, and then has 1 Te at 2.77 Å, 1 Ag at 2.78 Å and 1 Sn at 2.92 Å, while one other Te atom moves 0.8 Å towards the site.", "At a charge of 0 or above, the vacancy's holes can bond the anions around it in many ways. So further starting structures brought those anions together, or moved one towards the empty site. The most promising new structures, if any, were also relaxed in r²SCAN+rVV10, and count where it finds them clearly lower. A still lower one isn't ruled out. That near the conduction-band bottom, and at so high a charge, (0/−2) may not lie in the gap at all, given the error of the correction for the cell's size.", "Separate calculations, on this crystal or similar ones, suggest that, at a charge of −2, the vacancy may have a lower structure than this search found, in which an atom of another element has left its own site for the empty one. So the values that this is estimated to change most aren't given, and others may be off by some tenths of an eV. The other values and notes are for the structures that were found, which may persist behind a barrier that wasn't calculated."], "on_the_method": {"known_error": "This sort of defect wasn't checked systematically, but donors' levels deeper than 0.1 eV were 0.4 eV from measured ones on average, and anion vacancies' 0.2 eV."}}, "run_times": {"this_property": ["Our DFT code, r²SCAN DFPT permittivity and Born charges with their ground state (8 atoms, 144 k-points, 900-point k-mesh for the density and further k-points of its own for the field's response): 3.3 min on 16 vCPUs (Intel Xeon).", "Our DFT code, RPA@r²SCAN dielectric matrix at one q-point with its ground state (8 atoms, 2 k-points, 1,022 empty bands, 150 eV screening cutoff): 23 s on 16 vCPUs (AMD EPYC).", "Our DFT code, DD-RSH-CAM single point, 2 runs (8 atoms, 75 k-points): 2.5 to 2.8 min each on 16 vCPUs (AMD EPYC).", "Our DFT code, DD-RSH-CAM's screened stand-in single point with band energies, 2 runs (8 atoms, 75 k-points): 3.5 min (bands at 4 k-points) and 3.9 min (bands at 5 k-points) on 16 vCPUs (AMD EPYC).", "Our DFT code, r²SCAN single point, 2 runs (8 atoms): 10 s (36 k-points) and 34 s (144 k-points) on 4 vCPUs (Intel Xeon).", "Our DFT code, r²SCAN single point with band energies (8 atoms, 100 k-points, bands at 147 k-points): 38 s on 16 vCPUs (Intel Xeon).", "Our DFT code, r²SCAN single point with band energies, 3 runs (8 atoms, 100 k-points): from 17 s (bands at 15 k-points) to 20 s (bands at 20 k-points) on 4 vCPUs, summing to 56 s.", "Our DFT code, HSE06 single point with band energies, 2 runs (8 atoms, 75 k-points): 3.3 min (bands at 5 k-points) and 3.8 min (bands at 4 k-points) on 16 vCPUs (AMD EPYC).", "Our DFT code, HSE06 single point (8 atoms, 75 k-points): 2.4 min on 16 vCPUs (AMD EPYC).", "Our DFT code, r²SCAN single point with band energies (8 atoms, 75 k-points, bands at 4 k-points): 21 s on 4 vCPUs (AMD EPYC).", "Our DFT code, r²SCAN DFPT permittivity and Born charges with their ground state (8 atoms, 32 k-points): 2.2 min on 16 vCPUs (AMD EPYC).", "Our DFT code, r²SCAN DFPT Γ-point phonons with their ground state (8 atoms, 32 k-points): 12 min on 16 vCPUs (AMD EPYC).", "pydefect, finite-size charge corrections, 17 runs: 2 s each on 4 vCPUs, summing to 34 s.", "Its runs, timed or not, include those on the perfect crystal, and the semilocal search for the defect's structures."]}}